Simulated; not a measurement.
{"formula": "Zn4O(AsO4)2", "space_group": "P2_1/c", "property": "refractive index and optical absorption", "method": {"name": "r²SCAN by independent particles, moved to HSE06's gap, without excitons, local fields, phonons or spin–orbit coupling", "program": "dft", "known_error": "In our tests on 54 crystals with direct gaps over 1.2 eV, it missed the refractive index measured below the gap by 3% on average, while Abbe numbers were about a quarter too high, and absorption near the edge was often only half the measured."}, "notes": ["The onsets share the error of HSE06's gap. In our tests on 31 oxides and halides of Zn, Cd, Ga, In, Ge, Sn or Sb, HSE06's gap was nearly always narrower than the measured one, by 0.55 eV on average.", "The remaining notes are on the crystal's structure and ground state.", "The gap of an oxide of Zn, Cd, In or tetravalent Sn in r²SCAN is often half the real one."], "values": {"refractive_index_at_long_wavelengths": 1.82, "electronic_permittivity": 3.31, "refractive_index_at_589_nm": 1.85, "birefringence_at_long_wavelengths": 0.009, "birefringence_at_589_nm": 0.009, "abbe_number": 39, "onset_of_direct_absorption_at_1_per_μm_eV": 4.3, "onset_above_band_gap_eV": 0.49, "onset_of_direct_absorption_at_10_per_μm_eV": 5.38, "direct_absorption_at_589_nm_per_μm": 0, "efficiency_of_an_ideal_solar_cell_0.5_μm_thick_by_direct_absorption_percent": 0.1}, "structure": {"cell": {"a": 9.798, "b": 8.184, "c": 10.41, "beta": 120.9}, "sites": [["Zn", "4e", 0.0162, 0.1927, 0.0059], ["Zn", "4e", 0.295, 0.7428, 0.9578], ["Zn", "4e", 0.3457, 0.1816, 0.5226], ["Zn", "4e", 0.3986, 0.0207, 0.8453], ["As", "4e", 0.0013, 0.5166, 0.2146], ["As", "4e", 0.3431, 0.5048, 0.7348], ["O", "4e", 0.022, 0.0001, 0.1363], ["O", "4e", 0.055, 0.6572, 0.8867], ["O", "4e", 0.1053, 0.1709, 0.4043], ["O", "4e", 0.1931, 0.5725, 0.2838], ["O", "4e", 0.2604, 0.6631, 0.6154], ["O", "4e", 0.278, 0.1799, 0.1547], ["O", "4e", 0.3246, 0.5244, 0.8869], ["O", "4e", 0.4545, 0.0147, 0.6927], ["O", "4e", 0.4947, 0.1742, 0.0087]], "relaxed_in": "r²SCAN", "starting_structure": "a measured one from the Crystallography Open Database"}, "ground_state": {"method": "r²SCAN", "program": "dft", "energy_above_hull_meV_per_atom": 0, "magnetic_order": "none"}, "notes_on_the_results": {"notes": ["Every transition is moved up by 1.32 eV, which makes the least direct gap 3.81 eV, as in HSE06. That is also its band gap, to within 0.02 eV.", "The transition across r²SCAN's least direct gap, at Γ, is weak: its Kane energy 2|p|²/m is 0.04 eV, as a mean over polarisations. The first transition at that point whose mean Kane energy is 1 eV or more lies 0.51 eV higher.", "Direct absorption that is under 1 per μm, but can still matter in a thick piece, begins at the least direct gap of 3.81 eV.", "Some polarisation reaches 1 per μm at 3.91 eV, and at 4.44 eV all of them do, a spread of 0.54 eV. The first polarisation lies along b and the last nearly perpendicular to the bc plane, 90° apart."]}, "run_times": {"this_property": ["HSE06 single point with band energies (60 atoms, 20 k-points, bands at 7 k-points): 40 s on 32 vCPUs (AMD EPYC).", "r²SCAN single point with independent-particle optics (60 atoms, 30 k-points, 426 bands, k·p interpolation between the k-points): 1.9 min on 16 vCPUs (AMD EPYC).", "r²SCAN single point with independent-particle optics (60 atoms, 30 k-points, 1 k-point for the optics, 81 empty bands): 47 s on 16 vCPUs (AMD EPYC).", "Together these used 65 vCPU-minutes."]}}